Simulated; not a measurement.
{"formula": "Sr2ZnSn2OS6", "space_group": "P-42_1m", "property": "an insulator's quasiparticle gap, as photoemission measures it", "method": {"name": "G₀W₀, starting from the crystal as relaxed in r²SCAN", "program": "dft", "settings": {"start": "HSE06"}, "as_run": ["G₀W₀ from HSE06, by the DFT code, on the structure that r²SCAN relaxed in the DFT code, with the screening's full dependence on frequency and without spin–orbit coupling or phonons."], "by_quantity": ["band gap, least direct gap: G₀W₀ from HSE06"], "in_general": "One step of many-body perturbation theory corrects a starting functional's band edges for screened exchange and correlation. Excitons, phonons and spin–orbit coupling, which usually lower absorption edges, are left out. Started from r²SCAN it averaged 0.1 eV above 24 simple solids' measured gaps, and started from HSE06 0.3, scattering by 0.2. From r²SCAN, shallow filled d levels left gaps too narrow, by 1.4 eV in CuCl and 0.5 in ZnO, probably partly because our basis is incomplete. The DFT code calculates the quasiparticle levels. Our own scripts extrapolate them in plane waves and k-points, interpolate the corrections onto the crystal's denser bands, and for heavy atoms may estimate spin–orbit coupling from its effect in r²SCAN."}, "notes": ["G₀W₀ from HSE06, by the DFT code, on the structure that r²SCAN relaxed in the DFT code, with the screening's full dependence on frequency and without spin–orbit coupling or phonons."], "structure": {"cell": {"a": 9.702, "c": 6.367}, "sites": [["Sr", "4e", 0.1569, 0.6569, 0.4906], ["Zn", "2a", 0, 0, 0], ["Sn", "4e", 0.3669, 0.8669, 0.931], ["O", "2c", 0, 0.5, 0.2094], ["S", "4e", 0.3662, 0.8662, 0.2978], ["S", "8f", 0.0631, 0.1635, 0.2489]], "relaxed_in": "r²SCAN", "starting_structure": "a measured one from the Crystallography Open Database"}, "values": {"band_gap_by_G₀W₀_from_HSE06_in_eV": 4.0, "least_direct_gap_by_G₀W₀_from_HSE06_in_eV": 4.01, "excess_of_the_least_direct_gap_over_the_band_gap_by_G₀W₀_from_HSE06_in_eV": 0}, "notes_on_the_results": {"notes": ["Band gap by G₀W₀: 4.00 eV, direct, at Γ. Other k-points, in another valley or along a flat band, lie so near an edge in energy that whether the gap is direct is too close to tell. Taken at face value, the valence band is about as high at M as at Γ. In r²SCAN the valence-band top is at M, where G₀W₀'s band is too near its own top to tell which is higher.", "In HSE06, G₀W₀'s two edge states lie 3.12 eV apart. With bare exact exchange in place of HSE06's exchange and correlation they would lie 9.4 eV apart, so screening takes back 5.4 eV. The quasiparticles' weights Z are 0.79 at the top and 0.82 at the bottom.", "Convergence: 12 k-points, with the screening and the empty bands cut off at 100 eV, give an unconverged 4.00 eV. Extrapolating the mesh, from 6 and 12 points, changes that by −0.01 eV. Extrapolating the basis, by runs with harder PAW files and cutoffs of up to 260 eV on a coarser mesh, from r²SCAN, and by a remainder that is fitted to higher cutoffs in small cells, changes it by +0.02 eV. The numerical error is about ±0.06 eV, mostly from the basis."], "on_the_method": {"caveats": ["The numerical error is about ±0.06 eV, mostly from the basis."], "uncertainty_of_the_calculation": {"band gap": "0.06 eV"}}}, "run_times": {"this_calculation": ["G₀W₀@HSE06 quasiparticle energies with their ground state, 2 runs (24 atoms, 1,463 bands, 100 eV screening cutoff): 1.7 min (6 k-points) and 9.0 min (12 k-points) on 16 vCPUs.", "G₀W₀@r²SCAN quasiparticle energies with their ground state, 2 runs (24 atoms, 2 k-points): 42 s (1,463 bands, 100 eV screening cutoff) and 92 s (1,590 bands, 105 eV screening cutoff) on 4 vCPUs (AMD EPYC).", "G₀W₀@r²SCAN quasiparticle energies with their ground state (24 atoms, 2 k-points, 3,010 bands, 165 eV screening cutoff): 3.0 min on 16 vCPUs (Intel Xeon).", "G₀W₀@r²SCAN quasiparticle energies with their ground state (24 atoms, 2 k-points, 5,831 bands, 260 eV screening cutoff): 2.0 min on 60 vCPUs (AMD EPYC).", "r²SCAN single point with band energies (24 atoms, 16 k-points, bands at 3 k-points): 15 s on 4 vCPUs (AMD EPYC).", "r²SCAN+SOC single point with band energies (24 atoms, 16 k-points, with a search for the band edges over many further k-points): 33 s on 16 vCPUs (AMD EPYC).", "Together these used 6.0 vCPU-hours."]}}